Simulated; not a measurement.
{"formula": "Ba2YInTe5", "space_group": "Cmc2_1", "property": "relaxed structure and ground state", "method": {"name": "HSE06", "program": "VASP 6.6.1", "in_general": "The crystal is relaxed with density functional theory in VASP, a plane-wave PAW code, using HSE06, a hybrid functional with a quarter of exact exchange at short range, with spin. DFT starts from a learned potential's guess (PET-MAD or PET-OMat) where that lies near the starting structure, and from the starting structure too where the guess goes far. A few collinear magnetic orders are tried wherever a moment survives, and the relaxation keeps the starting symmetry unless such an order lowers it. All this is at 0 K, for perfectly ordered crystals, without zero-point energy, spin–orbit coupling, a Hubbard U or long-range dispersion forces. VASP gives the energies, forces and stresses, and our own optimiser moves the atoms and the cell, with the stress corrected for the finite cutoff."}, "values": {"volume_Å3_per_atom": 36.84, "density_g_per_cm3": 5.59, "formation_energy_eV_per_atom": -1.533, "magnetic_order": "none"}, "structure": {"cell": {"a": 4.542, "b": 20.396, "c": 14.315}, "sites": [["Ba", "4a", 0, 0.1199, 0], ["Ba", "4a", 0, 0.13, 0.3642], ["Y", "4a", 0, 0.2083, 0.6606], ["In", "4a", 0, 0.4424, 0.2481], ["Te", "4a", 0, 0.0501, 0.6317], ["Te", "4a", 0, 0.2918, 0.0182], ["Te", "4a", 0, 0.3095, 0.3129], ["Te", "4a", 0, 0.3547, 0.6797], ["Te", "4a", 0, 0.4968, 0.9177]], "relaxed_in": "HSE06", "starting_structure": "a measured one from the Crystallography Open Database", "before_relaxation": {"space_group": "Cmc2_1", "cell": {"a": 4.514, "b": 20.087, "c": 14.093}, "sites": [["Ba", "4a", 0, 0.119, 0], ["Ba", "4a", 0, 0.1306, 0.3666], ["Y", "4a", 0, 0.2092, 0.6642], ["In", "4a", 0, 0.4444, 0.2483], ["Te", "4a", 0, 0.0492, 0.6314], ["Te", "4a", 0, 0.292, 0.0205], ["Te", "4a", 0, 0.31, 0.3173], ["Te", "4a", 0, 0.3569, 0.6813], ["Te", "4a", 0, 0.4957, 0.9205]]}}, "measured": ["Measured at 153 K: a = 4.514 Å, b = 20.087 Å and c = 14.093 Å (Yin et al., Inorganic Chemistry, 2012; COD 4330894). The relaxed volume is 3.8% larger. In the measured cell, the relaxed fractional coordinates put every atom within 0.05 Å of its measured place."], "notes_on_the_results": {"notes": ["Relaxed Ba₂YInTe₅: space group Cmc2_1, 18 atoms in the primitive cell, 36.84 Å³ per atom, 5.59 g/cm³", "Neighbours: Ba1 and Ba2 have 8 Te at 3.47 to 4.16 Å [more Te from 4.96 Å]. Y has 6 Te at 3.00 to 3.25 Å [YTe₆ octahedron, angles 85 to 96°]. In has 4 Te (1 at 2.73, 2 at 2.82 and 1 at 2.87 Å) [InTe₄, with angles of 98, 104, 107 and 120°]. Te1 has 2 In at 2.82 Å (107° apart), 1 Y at 3.25 Å and 2 Ba at 3.95 and 4.16 Å. Te2 has 2 Y at 3.05 Å (96° apart) and 3 Ba (1 at 3.52 and 2 at 3.54 Å). Te3 has 1 In at 2.87 Å, 2 Y at 3.17 Å and 3 Ba (1 at 3.73 and 2 at 3.80 Å). Te4 has 1 Y at 3.00 Å and 4 Ba (2 at 3.47 and 2 at 3.50 Å). Te5 has 1 In at 2.73 Å and 4 Ba (2 at 3.53 and 2 at 3.58 Å).", "Formation energy: −1.533 eV per atom, from bcc Ba (space group Im-3m), hcp Y (space group P6_3/mmc, ferromagnetic in the lowest state that our search found in HSE06, unlike the real metal; the moments lower it by about 50 meV per atom), tetragonal In (space group I4/mmm) and trigonal Te (space group P3_121).", "Magnetism: no moments.", "r²SCAN had relaxed the crystal to 37.22 Å³ per atom.", "Band gap (HSE06): no result, since the search for the band edges couldn't be completed."]}, "run_times": {"this_calculation": ["VASP, r²SCAN single point, 2 runs (18 atoms): 4.4 min (5 k-points) and 17 min (10 k-points, spin-polarised, light settings) on 4 vCPUs (Intel Xeon).", "VASP, r²SCAN single point (18 atoms, 80 k-points): 6.9 min on 16 vCPUs (Intel Xeon).", "The learned potential PET-OMat, finite-difference Hessian to precondition DFT's relaxation, 3 runs (18 atoms): 13 to 16 s each on 4 vCPUs (AMD EPYC), summing to 42 s.", "VASP, r²SCAN relaxation, 2 runs (18 atoms): 12 min (40 k-points, 3 steps) and 13 min (10 k-points, 5 steps) on 16 vCPUs (AMD EPYC).", "VASP, HSE06 relaxation (18 atoms, 5 k-points, 6 steps): 49 min on 32 vCPUs (AMD EPYC).", "VASP, r²SCAN single point with band energies (18 atoms, 20 k-points, bands at 30 k-points): 8.8 min on 16 vCPUs (AMD EPYC).", "VASP, HSE06 single point with band energies and its r²SCAN start, with its SCF unconverged (18 atoms, 5 k-points, bands at 2 k-points, light settings): 8.2 min on 16 vCPUs (AMD EPYC).", "Together these used 41 vCPU-hours."]}}